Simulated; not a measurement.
{"formula": "Y2Mn2C3", "space_group": "C2/m", "property": "altermagnetism and spin splitting", "method": {"name": "r²SCAN", "program": "dft", "known_error": "Its classing of a given order agreed with a second analysis for all 137 antiferromagnets in our tests, so it is as sure as the calculated order and structure."}, "notes": ["In the calculated order, spins are opposed in all of the Mn–Mn pairs at 2.48 Å and in none at 3.36 Å. The real crystal's pattern can be another.", "The remaining notes are on the crystal's structure and ground state.", "r²SCAN can give a metal moments that are too large, or that the real one lacks, and can choose the wrong order."], "structure": {"cell": {"a": 10.329, "b": 3.363, "c": 6.19, "beta": 123.27}, "sites": [["Y", "4i", 0.4265, 0, 0.6664], ["Mn", "4i", 0.1995, 0, 0.0826], ["C", "2a", 0, 0, 0], ["C", "4i", 0.1922, 0, 0.7433]], "relaxed_in": "r²SCAN", "starting_structure": "a calculated one from the Open Quantum Materials Database"}, "values": {"is_altermagnet": false, "largest_spin_moment_within_a_sphere_μB": 1.54}, "ground_state": {"method": "r²SCAN", "program": "dft", "energy_above_hull_meV_per_atom": 59, "magnetic_order": "antiferromagnetic"}, "notes_on_the_results": {"notes": ["It isn't an altermagnet, since an inversion takes one spin's atoms to the other's, which makes the two spins' bands the same at every k-point. None of the orders that were searched is one.", "The remaining notes are on the crystal's structure and ground state.", "Another structure of this formula, one built by analogy with a form of Y₂Cr₂C₃, in space group C2/m too but with its atoms arranged differently, lies 31 meV per atom below the crystal."]}}